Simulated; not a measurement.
{"formula": "HfNi6Sn", "space_group": "P4/mmm", "property": "Mössbauer parameters", "of": {"nucleus": "119Sn"}, "method": {"name": "r²SCAN", "program": "dft", "known_error": "In our tests its isomer shifts missed 27 measured ones by 0.12 mm/s on average, and its splittings were typically a quarter off, and too large for tin(II)."}, "notes": ["The parameters are for atoms at rest. Velocities are for the γ ray of 23.87 keV. The splitting has the sign of eQVzz, for the excited level's tabulated quadrupole moment Q of −132 mb (Stone, IAEA, INDC(NDS)-0833, 2021).", "The isomer shift is against CaSnO₃ or SnO₂, from the density at the nucleus by a straight line that is fitted to the measured shifts of 27 sites. How well it ranks similar crystals hasn't been tested.", "Spin–orbit coupling is left out, which can move the gradients at and beside Hf and Sn. In our tests it moved some heavy elements' by next to nothing, and Bi's in Bi₂Se₃ by over half."], "structure": {"cell": {"a": 3.698, "c": 7.349}, "sites": [["Hf", "1a", 0, 0, 0], ["Ni", "1c", 0.5, 0.5, 0], ["Ni", "1d", 0.5, 0.5, 0.5], ["Ni", "4i", 0, 0.5, 0.2498], ["Sn", "1b", 0, 0, 0.5]], "relaxed_in": "r²SCAN", "starting_structure": "a guess, made by putting other elements into another crystal's structure, and relaxing or resizing it with learned potentials"}, "values": {"sites": {"Sn": {"isomer_shift_mm_per_s": 1.38, "quadrupole_splitting_mm_per_s": -0.06, "Vzz_1e21_V_per_m2": 0.72, "asymmetry": 0, "Vzz_axis": "along c"}}}, "ground_state": {"method": "r²SCAN", "program": "dft", "energy_above_hull_meV_per_atom": 8, "magnetic_order": "none"}, "notes_on_the_results": {"notes": ["By Löwdin's projections, Sn's valence shell holds 1.46 s and 3.08 p electrons, of which the p orbital along the axis of Vzz holds 1.03 electrons, and the two across it 1.02 each on average. These counts move charge from anions to cations, so they compare only between sites with like neighbours, and to about 0.03 electron. In our tests an imbalance of under 0.2 electron followed the gradient poorly. In a few test crystals an s electron was worth about +3.6 mm/s of shift, and a p electron −0.4."]}, "run_times": {"this_property": ["r²SCAN single point with electric field gradients (8 atoms, 3,872 k-points): 23 s on 16 vCPUs (AMD EPYC).", "r²SCAN single point with electric field gradients (8 atoms, 1,728 k-points): 37 s on 4 vCPUs (AMD EPYC).", "r²SCAN single point (8 atoms, 968 k-points): 32 s on 4 vCPUs (AMD EPYC).", "Together these used 11 vCPU-minutes."]}}